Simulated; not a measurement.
{"formula": "Ti4Sn2BN", "space_group": "P-3m1", "property": "electric field gradients and quadrupole couplings", "method": {"name": "r²SCAN", "program": "dft", "known_error": "In our tests on 74 crystals, 83 quadrupole couplings of various elements lay typically 10% from the measured ones, and within 25% four times in five, though small ones can be far off."}, "notes": ["The gradients are for atoms at rest. Vzz is the tensor's principal value of largest size. A coupling is the size of eQVzz/h, for the isotope's tabulated quadrupole moment Q (Stone, IAEA, INDC(NDS)-0833, 2021). A site's number counts its element's sites in the structure's order.", "Spin–orbit coupling is left out, which can move the gradients at and beside Sn. In our tests it moved some heavy elements' by next to nothing, and Bi's in Bi₂Se₃ by over half."], "caution": "Some of these results are doubtful; see the notes after them.", "values": {"sites": {"Ti1": {"Vzz_1e21_V_per_m2": 2.35, "asymmetry": 0.0, "isotope": "49Ti", "quadrupole_coupling_size_MHz": 14.1, "highest_NQR_line_MHz": 3.01}, "Ti2": {"Vzz_1e21_V_per_m2": 1.75, "asymmetry": 0.0, "isotope": "49Ti", "quadrupole_coupling_size_MHz": 10.4, "highest_NQR_line_MHz": 2.24}, "Sn": {"Vzz_1e21_V_per_m2": -29.8, "asymmetry": 0.0}, "B": {"Vzz_1e21_V_per_m2": 0.09, "asymmetry": 0.0, "Vzz_axis": "along c", "isotope": "11B", "quadrupole_coupling_size_MHz": 0.088, "highest_NQR_line_MHz": 0.044}, "N": {"Vzz_1e21_V_per_m2": -0.53, "asymmetry": 0.0, "isotope": "14N", "quadrupole_coupling_size_MHz": 0.261, "highest_NQR_line_MHz": 0.196}}}, "structure": {"cell": {"a": 3.202, "c": 13.675}, "sites": [["Ti", "2d", "1/3", "2/3", 0.0858], ["Ti", "2d", "1/3", "2/3", 0.4244], ["Sn", "2d", "1/3", "2/3", 0.7445], ["B", "1a", 0, 0, 0], ["N", "1b", 0, 0, 0.5]], "relaxed_in": "r²SCAN", "starting_structure": "a calculated one from the Open Quantum Materials Database"}, "ground_state": {"method": "r²SCAN", "program": "dft", "energy_above_hull_meV_per_atom": 70, "magnetic_order": "none"}, "notes_on_the_results": {"notes": ["By Löwdin's projections, B's p orbital along the axis of Vzz holds 0.99 electrons, and the two across it 0.93 each on average. These counts move charge from anions to cations, so they compare only between sites with like neighbours, and to about 0.03 electron. In our tests an imbalance of under 0.2 electron followed the gradient poorly.", "At Ti1, Ti2, Sn and N, a coarser mesh of k-points may change the gradient by up to a quarter, or by 0.04 × 10²¹ V/m² where it is small."]}, "run_times": {"this_property": ["r²SCAN single point with electric field gradients, 2 runs (8 atoms): 7 s (2,000 k-points) and 10 s (3,528 k-points) on 16 vCPUs (AMD EPYC).", "r²SCAN single point (8 atoms, 900 k-points): 10 s on 4 vCPUs (AMD EPYC).", "Together these used 5.2 vCPU-minutes."]}}